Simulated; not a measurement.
{"formula": "HfGeCl6", "space_group": "P-31c", "property": "refractive index and optical absorption", "method": {"name": "r²SCAN+rVV10 by independent particles, moved to HSE06's gap, without excitons, local fields, phonons or spin–orbit coupling", "program": "dft", "known_error": "In our tests on 54 crystals with direct gaps over 1.2 eV, it missed the refractive index measured below the gap by 3% on average, while Abbe numbers were about a quarter too high, and absorption near the edge was often only half the measured."}, "notes": ["Local fields would lower the index and the absorption most for light polarised perpendicular to its layers. In our tests on four layered semiconductors, that index less the one within the layers was 0.2 to 0.6 too high, so a large birefringence may be half the real one, and a small one many times too small or of the wrong sign.", "The onsets rest on HSE06's gap, which is too narrow in such halides, and leave out excitons, which lower a real edge and so take back part of that error. In our tests on five, that gap lay from 1.5 eV under the measured edge of absorption to 0.3 above it.", "Coordinates of k are in the reciprocal axes of the conventional cell.", "The remaining notes are on the crystal's structure and ground state.", "The gap of a halide in r²SCAN+rVV10 is typically 25 to 35% too narrow, by our tests."], "caution": "Some of these results are doubtful; see the notes after them.", "structure": {"cell": {"a": 6.539, "c": 11.545}, "sites": [["Hf", "2c", "1/3", "2/3", 0.25], ["Ge", "2a", 0, 0, 0.25], ["Cl", "12i", 0.0299, 0.3551, 0.1279]], "relaxed_in": "r²SCAN+rVV10", "starting_structure": "a guess, made by putting other elements into another crystal's structure, and relaxing or resizing it with learned potentials"}, "values": {"refractive_index_at_long_wavelengths": 2.01, "electronic_permittivity": 4.05, "refractive_index_at_589_nm": 2.09, "refractive_index_at_589_nm_by_polarisation": {"across c": 2.14, "along c": 1.98}, "birefringence_at_long_wavelengths": 0.12, "birefringence_at_589_nm": 0.152, "abbe_number": 18, "onset_of_direct_absorption_at_1_per_μm_eV": 4.32, "onset_above_band_gap_eV": 0.03, "onset_of_direct_absorption_at_10_per_μm_eV": 4.33, "direct_absorption_at_589_nm_per_μm": 0, "efficiency_of_an_ideal_solar_cell_0.5_μm_thick_by_direct_absorption_percent": 0.0}, "ground_state": {"method": "r²SCAN+rVV10", "program": "dft", "energy_above_hull_meV_per_atom": 0, "magnetic_order": "none"}, "notes_on_the_results": {"notes": ["Every transition is moved up by 0.74 eV, which makes the least direct gap 4.32 eV, as in HSE06. The band gap in HSE06 is 4.30 eV, and without phonons nothing is absorbed between the two.", "The transition across r²SCAN+rVV10's least direct gap, at a point near k = (0.2, 0.2, 0.47), is allowed: its Kane energy 2|p|²/m is 1.44 eV, as a mean over polarisations (2.2 across c and 0.01 along c). That is summed over the 2 transitions within about 0.03 eV of the lowest.", "Some polarisation reaches 1 per μm at 4.32 eV, and at 4.40 eV all of them do, a spread of 0.08 eV. By axis, it is first reached at 4.32 eV across c and 4.40 eV along c.", "Up to 11 eV, the mean ε₂, smoothed by 0.1 eV, has peaks of 8.2 at 4.5 eV, 6.1 at 5.8 eV, 5.1 at 7.3 eV and 4.8 at 8.7 eV.", "Spin–orbit coupling, which is left out, narrows the least direct gap by 0.07 eV, and may move the onsets by as much."]}, "run_times": {"this_property": ["HSE06 single point with band energies (16 atoms, 18 k-points, bands at 5 k-points): 68 s on 16 vCPUs (Intel Xeon).", "r²SCAN+rVV10 single point with independent-particle optics (16 atoms, 48 k-points, 169 bands, k·p interpolation between the k-points): 66 s on 4 vCPUs (Intel Xeon).", "r²SCAN+rVV10 single point with independent-particle optics (16 atoms, 48 k-points, 1 k-point for the optics, 48 empty bands): 33 s on 4 vCPUs (AMD EPYC).", "Together these used 25 vCPU-minutes."]}}